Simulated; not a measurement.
{"series": "Ions by the loss of Cl from SnClₙ(NMe2), in the gas", "what_changes": "the number of Cl ligands, n", "about": "These values are gathered from the members' own records, and the series may have further members that aren't given here. A pair of members is compared in the methods that have both. The methods disagree on it if two put it in opposite orders, each by more than any stated margin, and it's otherwise too close to tell if one is within that margin. Signs are counted likewise. A percentage is null where the mean size is within the margin. Agreement between methods doesn't show that they're right.", "quantities": [{"quantity": "the threshold at 0 K of dissociative attachment, with the electron on what is lost, in eV", "methods_and_checks": ["A threshold is the least energy that an electron has to bring for the parts at rest, with no barrier or resonance calculated, and a negative one means that the step gives out energy. Single points in PySCF, in a triple-zeta basis with diffuse functions (quadruple zeta for CCSD(T)), on ωB97X-D3(BJ) structures, with a shared spin–orbit shift and, unless the value is vertical, zero-point energy. A member may never have been made. Each ion has the lowest form that any start reached. Other isomers weren't searched for, and may lie lower. Thresholds of attachment aren't checked against measurements."], "members": [{"member": "e⁻ + SnCl(NMe2) → Sn(NMe2) + Cl⁻", "ωB97M-V": 0.55, "PBE0-D3(BJ)": 0.59, "r²SCAN-D4": 0.58, "B2GP-PLYP-D3(BJ)": 0.6, "CCSD(T)": 0.58}, {"member": "e⁻ + SnCl2(NMe2) → SnCl(NMe2) + Cl⁻", "ωB97M-V": -1.37, "PBE0-D3(BJ)": -1.22, "r²SCAN-D4": -1.14, "B2GP-PLYP-D3(BJ)": -1.41, "CCSD(T)": -1.46}, {"member": "e⁻ + SnCl3(NMe2) → SnCl2(NMe2) + Cl⁻", "ωB97M-V": -0.29, "PBE0-D3(BJ)": -0.34, "r²SCAN-D4": -0.48, "B2GP-PLYP-D3(BJ)": -0.29, "CCSD(T)": -0.16}], "agreement": {"margin": 0.05, "all methods": {"on_each_member's_sign": {"agree": 3, "disagree": 0}, "on_each_pair's_order": {"agree": 3, "disagree": 0}}, "PBE0-D3(BJ) against ωB97M-V": {"on_each_member's_sign": {"agree": 3, "disagree": 0}, "on_each_pair's_order": {"agree": 3, "disagree": 0}, "mean_difference": 0.0467, "mean_absolute_difference_as_percent_of_the_mean_size": 10.9, "mean_absolute_difference_in_changes_between_members_as_percent_of_their_mean_size": 10.4}, "r²SCAN-D4 against ωB97M-V": {"on_each_member's_sign": {"agree": 3, "disagree": 0}, "on_each_pair's_order": {"agree": 3, "disagree": 0}, "mean_difference": 0.0233, "mean_absolute_difference_as_percent_of_the_mean_size": 20.4, "mean_absolute_difference_in_changes_between_members_as_percent_of_their_mean_size": 21.9}, "B2GP-PLYP-D3(BJ) against ωB97M-V": {"on_each_member's_sign": {"agree": 3, "disagree": 0}, "on_each_pair's_order": {"agree": 3, "disagree": 0}, "mean_difference": 0.00333, "mean_absolute_difference_as_percent_of_the_mean_size": 4.1, "mean_absolute_difference_in_changes_between_members_as_percent_of_their_mean_size": 4.7}, "CCSD(T) against ωB97M-V": {"on_each_member's_sign": {"agree": 3, "disagree": 0}, "on_each_pair's_order": {"agree": 3, "disagree": 0}, "mean_difference": 0.0233, "mean_absolute_difference_as_percent_of_the_mean_size": 11.3, "mean_absolute_difference_in_changes_between_members_as_percent_of_their_mean_size": 11.5}}}, {"quantity": "the threshold at 0 K of dissociative ionisation, in eV", "methods_and_checks": ["A threshold is the least energy that an electron has to bring for the parts at rest, with no barrier or resonance calculated, and a negative one means that the step gives out energy. Single points in PySCF, in a triple-zeta basis with diffuse functions (quadruple zeta for CCSD(T)), on ωB97X-D3(BJ) structures, with a shared spin–orbit shift and, unless the value is vertical, zero-point energy. A member may never have been made. Each ion has the lowest form that any start reached. Other isomers weren't searched for, and may lie lower. The check that follows covers only the members that are marked as within it. On 16 measured thresholds of dissociative ionisation (of halomethanes, three hydrides and three carbonyls), ωB97M-V is off by a mean of 0.25 eV (2.1%), which passes the limit of 3% that was set beforehand, as do its trends."], "members": [{"member": "e⁻ + SnCl(NMe2) → Sn(NMe2)⁺ + Cl + 2 e⁻", "ωB97M-V": 10.46, "PBE0-D3(BJ)": 10.46, "r²SCAN-D4": 10.56, "B2GP-PLYP-D3(BJ)": 10.36, "CCSD(T)": 10.41}, {"member": "e⁻ + SnCl2(NMe2) → SnCl(NMe2)⁺ + Cl + 2 e⁻", "note": "SnCl(NMe2)⁺ keeps 1 imaginary mode, of up to 70i cm⁻¹, which pushing the atoms that way didn't remove.", "ωB97M-V": 10.07, "PBE0-D3(BJ)": 10.05, "r²SCAN-D4": 10.17, "B2GP-PLYP-D3(BJ)": 10.0, "CCSD(T)": 10.07}, {"member": "e⁻ + SnCl3(NMe2) → SnCl2(NMe2)⁺ (rearranged) + Cl + 2 e⁻", "note": "SnCl2(NMe2)⁺ has 1 new Cl–N contact at a bonding distance (1.75 Å). So this value isn't comparable with an intact ion's. In ωB97M-V the form found of SnCl2(NMe2)⁺ lies 1.09 eV above SnCl2 and NMe2⁺ (rearranged), so it's at best metastable, and a loose complex of those would be lower.", "ωB97M-V": 11.17, "PBE0-D3(BJ)": 11.14, "r²SCAN-D4": 11.23, "B2GP-PLYP-D3(BJ)": 11.05, "CCSD(T)": 11.21}], "agreement": {"margin": 0.05, "all methods": {"on_each_member's_sign": {"agree": 3, "disagree": 0}, "on_each_pair's_order": {"agree": 3, "disagree": 0}}, "PBE0-D3(BJ) against ωB97M-V": {"on_each_member's_sign": {"agree": 3, "disagree": 0}, "on_each_pair's_order": {"agree": 3, "disagree": 0}, "mean_difference": -0.0167, "mean_absolute_difference_as_percent_of_the_mean_size": 0.2, "mean_absolute_difference_in_changes_between_members_as_percent_of_their_mean_size": 2.7}, "r²SCAN-D4 against ωB97M-V": {"on_each_member's_sign": {"agree": 3, "disagree": 0}, "on_each_pair's_order": {"agree": 3, "disagree": 0}, "mean_difference": 0.0867, "mean_absolute_difference_as_percent_of_the_mean_size": 0.8, "mean_absolute_difference_in_changes_between_members_as_percent_of_their_mean_size": 3.6}, "B2GP-PLYP-D3(BJ) against ωB97M-V": {"on_each_member's_sign": {"agree": 3, "disagree": 0}, "on_each_pair's_order": {"agree": 3, "disagree": 0}, "mean_difference": -0.0967, "mean_absolute_difference_as_percent_of_the_mean_size": 0.9, "mean_absolute_difference_in_changes_between_members_as_percent_of_their_mean_size": 4.5}, "CCSD(T) against ωB97M-V": {"on_each_member's_sign": {"agree": 3, "disagree": 0}, "on_each_pair's_order": {"agree": 3, "disagree": 0}, "mean_difference": -0.00333, "mean_absolute_difference_as_percent_of_the_mean_size": 0.3, "mean_absolute_difference_in_changes_between_members_as_percent_of_their_mean_size": 8.2}}}, {"quantity": "the threshold at 0 K of dissociative attachment, with the electron on what remains, in eV", "methods_and_checks": ["A threshold is the least energy that an electron has to bring for the parts at rest, with no barrier or resonance calculated, and a negative one means that the step gives out energy. Single points in PySCF, in a triple-zeta basis with diffuse functions (quadruple zeta for CCSD(T)), on ωB97X-D3(BJ) structures, with a shared spin–orbit shift and, unless the value is vertical, zero-point energy. A member may never have been made. Each ion has the lowest form that any start reached. Other isomers weren't searched for, and may lie lower. Thresholds of attachment aren't checked against measurements."], "members": [{"member": "e⁻ + SnCl(NMe2) → Sn(NMe2)⁻ + Cl", "ωB97M-V": 3.51, "PBE0-D3(BJ)": 3.4, "r²SCAN-D4": 3.39, "B2GP-PLYP-D3(BJ)": 3.53, "CCSD(T)": 3.44}, {"member": "e⁻ + SnCl2(NMe2) → SnCl(NMe2)⁻ + Cl", "ωB97M-V": 1.34, "PBE0-D3(BJ)": 1.42, "r²SCAN-D4": 1.54, "B2GP-PLYP-D3(BJ)": 1.31, "CCSD(T)": 1.23}, {"member": "e⁻ + SnCl3(NMe2) → SnCl2(NMe2)⁻ + Cl", "ωB97M-V": 0.16, "PBE0-D3(BJ)": 0.21, "r²SCAN-D4": 0.2, "B2GP-PLYP-D3(BJ)": 0.1, "CCSD(T)": 0.16}], "agreement": {"margin": 0.05, "all methods": {"on_each_member's_sign": {"agree": 3, "disagree": 0}, "on_each_pair's_order": {"agree": 3, "disagree": 0}}, "PBE0-D3(BJ) against ωB97M-V": {"on_each_member's_sign": {"agree": 3, "disagree": 0}, "on_each_pair's_order": {"agree": 3, "disagree": 0}, "mean_difference": 0.00667, "mean_absolute_difference_as_percent_of_the_mean_size": 4.8, "mean_absolute_difference_in_changes_between_members_as_percent_of_their_mean_size": 5.7}, "r²SCAN-D4 against ωB97M-V": {"on_each_member's_sign": {"agree": 3, "disagree": 0}, "on_each_pair's_order": {"agree": 3, "disagree": 0}, "mean_difference": 0.04, "mean_absolute_difference_as_percent_of_the_mean_size": 7.2, "mean_absolute_difference_in_changes_between_members_as_percent_of_their_mean_size": 9.6}, "B2GP-PLYP-D3(BJ) against ωB97M-V": {"on_each_member's_sign": {"agree": 3, "disagree": 0}, "on_each_pair's_order": {"agree": 3, "disagree": 0}, "mean_difference": -0.0233, "mean_absolute_difference_as_percent_of_the_mean_size": 2.2, "mean_absolute_difference_in_changes_between_members_as_percent_of_their_mean_size": 2.4}, "CCSD(T) against ωB97M-V": {"on_each_member's_sign": {"agree": 3, "disagree": 0}, "on_each_pair's_order": {"agree": 3, "disagree": 0}, "mean_difference": -0.06, "mean_absolute_difference_as_percent_of_the_mean_size": 3.6, "mean_absolute_difference_in_changes_between_members_as_percent_of_their_mean_size": 3.3}}}]}